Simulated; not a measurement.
{"material": "amorphous Ba₀.₉Mg₀.₁O₁ on GaN", "family": "amorphous insulators on GaN and silicon carbide", "design": {"channel": "GaN", "host": "Ba", "guest": "Mg", "share": 0.1, "nitrogen": 0}, "what": "one cell of amorphous Ba₀.₉Mg₀.₁O₁", "formula": "Ba41Mg5O46", "method": "Quenched from the melt with the learned potential PET-MAD, which also gave the vibrations, and relaxed with its cell in r²SCAN (our DFT code). The gap with vibrations is from one snapshot, so its difference from the gap at rest is noisy. A gap is at Γ. It passes over one filled level for every 20 anions, and up to as many empty ones that are spread over fewer than ten atoms. Our DFT code is version 0.2.0, and VASP is version 6.6.1, in our patched build r10. PET-MAD gives forces in two ways, as the gradient of its energy and by a quicker direct prediction, which needn't agree with it. This cell was quenched with the gradient, and the glasses in the method's own check against measurements with the direct forces. The optical permittivity is from r²SCAN in VASP.", "check_against_measurements": {"summary": "Barriers for holes were compared with 18 photoemission values from three groups, mostly of simple oxides on GaN. A change of insulator within one group's values was 0.63 eV off, against 1.03 eV for predicting no change, but among the metal oxides alone it was hardly better than predicting no change. Barriers for electrons failed the same check (1.6 eV off, no better than no change), and oxynitrides, the interface's own dipole and the other properties are unchecked.", "properties": {"barrier for holes": {"bar": "missed, with an error in a change of 0.63 eV, where 0.5 was allowed and predicting no change gives 1.03", "least_change_taken_as_resolved": "0.65 eV"}}, "failed": {"barrier for electrons": "an error in a change of 1.63 eV, against a bar of 0.50 and 1.60 for predicting no change"}}, "known_limit": "Against 12 measured cases on GaN and SiC, ten of this method's conduction edges were within about 0.8 eV, as often high as low. MgO's was about 3 eV too low, and that of an oxide of Al and Ti 1.5 eV too high. So a change in the barrier for electrons between insulators was no better than predicting none.", "caveats": ["By our own rule, a cell is partly crystallised if its cations' strongest Bragg peak is over half a perfect crystal's. Glassy ones have 0.15 to 0.4 of it, and some lie between.", "The hybrid's gaps of these glasses can miss those of real films by about 2 eV either way. Silica's is 9.9 eV against a measured 8.9 (Afanas'ev and Stesmans, 2000), and MgO's barriers on GaN are 2.3 eV for holes and 0.1 for electrons, against a measured 1.2 and 2.8 (Supardan and colleagues, 2019)."], "quench_ps": 13.8, "partly_crystallised": false, "density_g_cm3": 4.936, "optical_permittivity_zz": 3.505, "gap_ev": {"r2scan": 2.207, "hse06": 3.075, "dielectric_dependent_pbe0": 4.07, "dielectric_dependent_pbe0_with_vibrations": 3.889}, "cations": {"Ba": {"anions_around": 4.683, "median_bond_angstrom": 2.63}, "Mg": {"anions_around": 3.8, "median_bond_angstrom": 1.973}}, "largest_force_left_ev_angstrom": 0.038, "structure_from_learned_potential": {"lattice_angstrom": [[12.921, 0.0, 0.0], [0.0, 12.921, 0.0], [0.0, 0.0, 12.921]], "sites_fractional": [["Ba", 0.0152, 0.9322, 0.2573], ["Ba", 0.2641, 0.1625, 0.2211], ["O", 0.4584, 0.2484, 0.1994], ["O", 0.2889, 0.1003, 0.0057], ["Ba", 0.0536, 0.33, 0.7169], ["Mg", 0.1878, 0.5527, 0.9265], ["Ba", 0.9211, 0.1916, 0.2366], ["O", 0.1269, 0.69, 0.9684], ["Ba", 0.3172, 0.0225, 0.8067], ["Ba", 0.2774, 0.8086, 0.5399], ["O", 0.1, 0.2743, 0.2263], ["O", 0.0837, 0.464, 0.8648], ["Ba", 0.7926, 0.7055, 0.1755], ["Ba", 0.0765, 0.1281, 0.9886], ["Mg", 0.2514, 0.8544, 0.2962], ["O", 0.1566, 0.6705, 0.6044], ["O", 0.3076, 0.6037, 0.8388], ["Ba", 0.9333, 0.8666, 0.9736], ["O", 0.9307, 0.4012, 0.5612], ["O", 0.387, 0.8529, 0.9037], ["Ba", 0.1341, 0.774, 0.7906], ["O", 0.8173, 0.0076, 0.6369], ["O", 0.8637, 0.2805, 0.0636], ["O", 0.6375, 0.1952, 0.8969], ["O", 0.7209, 0.2808, 0.6729], ["O", 0.9402, 0.0619, 0.3927], ["O", 0.7474, 0.698, 0.9955], ["O", 0.2891, 0.1585, 0.4251], ["Ba", 0.7815, 0.8118, 0.7162], ["O", 0.8103, 0.7729, 0.4717], ["Ba", 0.4389, 0.0586, 0.5152], ["Ba", 0.5179, 0.9549, 0.2524], ["Ba", 0.0027, 0.6954, 0.4874], ["Ba", 0.3832, 0.4301, 0.1631], ["Ba", 0.604, 0.8462, 0.9714], ["Ba", 0.7588, 0.0858, 0.0358], ["O", 0.7798, 0.4734, 0.8691], ["O", 0.6907, 0.5574, 0.2698], ["O", 0.5205, 0.54, 0.0767], ["Ba", 0.8108, 0.2831, 0.8661], ["O", 0.7552, 0.9472, 0.8922], ["Ba", 0.1324, 0.0546, 0.4801], ["Ba", 0.7819, 0.4716, 0.6606], ["O", 0.7907, 0.2991, 0.3444], ["O", 0.207, 0.9778, 0.2268], ["Mg", 0.3368, 0.2869, 0.4732], ["Mg", 0.4189, 0.7312, 0.2764], ["O", 0.474, 0.0959, 0.7006], ["O", 0.9623, 0.7852, 0.1507], ["Ba", 0.5375, 0.2787, 0.7074], ["Ba", 0.2389, 0.9083, 0.0381], ["O", 0.6012, 0.0522, 0.3987], ["O", 0.3938, 0.6236, 0.5744], ["O", 0.2904, 0.7473, 0.1948], ["O", 0.5863, 0.0112, 0.0849], ["O", 0.1434, 0.8046, 0.3913], ["O", 0.2656, 0.4145, 0.4773], ["Ba", 0.2464, 0.5961, 0.3963], ["O", 0.2311, 0.5048, 0.0664], ["Ba", 0.856, 0.2133, 0.5341], ["Ba", 0.5973, 0.2404, 0.3469], ["O", 0.219, 0.9581, 0.6466], ["Ba", 0.0943, 0.6495, 0.167], ["Ba", 0.6452, 0.7009, 0.4338], ["Ba", 0.4313, 0.7344, 0.7457], ["O", 0.5586, 0.7559, 0.2198], ["Ba", 0.4943, 0.4904, 0.4766], ["O", 0.3846, 0.8457, 0.3723], ["O", 0.0619, 0.5453, 0.367], ["Mg", 0.5625, 0.6014, 0.2076], ["Ba", 0.6273, 0.5785, 0.9063], ["O", 0.9143, 0.5294, 0.1217], ["Ba", 0.3618, 0.6692, 0.0236], ["O", 0.9431, 0.7562, 0.7867], ["Ba", 0.05, 0.3936, 0.0731], ["O", 0.4378, 0.5797, 0.3011], ["O", 0.9438, 0.0317, 0.0969], ["O", 0.4787, 0.2843, 0.5118], ["O", 0.0501, 0.1833, 0.5884], ["Ba", 0.6681, 0.0588, 0.7553], ["Ba", 0.7534, 0.4298, 0.1083], ["Ba", 0.2519, 0.524, 0.668], ["Ba", 0.8336, 0.4804, 0.3799], ["O", 0.6788, 0.536, 0.5151], ["Ba", 0.084, 0.3575, 0.4167], ["Ba", 0.0029, 0.0313, 0.721], ["O", 0.6105, 0.7349, 0.7868], ["O", 0.1015, 0.9586, 0.8926], ["Ba", 0.7845, 0.9678, 0.4534], ["Ba", 0.9274, 0.5991, 0.9171], ["O", 0.9874, 0.1902, 0.8281], ["Ba", 0.4814, 0.1613, 0.021]]}, "structure_after_r2scan": {"lattice_angstrom": [[12.403, 0.05, 0.198], [0.05, 13.56, 0.025], [0.198, 0.025, 12.982]], "sites_fractional": [["Ba", 0.007, 0.9269, 0.2595], ["Ba", 0.2643, 0.1622, 0.2281], ["O", 0.4541, 0.2574, 0.1992], ["O", 0.2853, 0.0972, 0.0085], ["Ba", 0.0727, 0.3115, 0.7098], ["Mg", 0.1957, 0.5478, 0.9168], ["Ba", 0.9208, 0.1914, 0.2393], ["O", 0.1285, 0.6778, 0.9605], ["Ba", 0.3159, 0.0155, 0.8097], ["Ba", 0.2832, 0.8063, 0.5339], ["O", 0.1014, 0.2807, 0.2208], ["O", 0.1004, 0.4693, 0.8345], ["Ba", 0.7902, 0.6862, 0.1704], ["Ba", 0.0758, 0.1221, 0.9938], ["Mg", 0.2488, 0.8522, 0.2954], ["O", 0.1534, 0.6761, 0.605], ["O", 0.3231, 0.6, 0.8324], ["Ba", 0.9275, 0.8615, 0.9768], ["O", 0.9454, 0.3808, 0.5681], ["O", 0.385, 0.8443, 0.9037], ["Ba", 0.143, 0.776, 0.7964], ["O", 0.8108, 0.016, 0.6354], ["O", 0.8652, 0.2765, 0.0668], ["O", 0.6425, 0.199, 0.9121], ["O", 0.719, 0.2779, 0.6812], ["O", 0.9403, 0.0621, 0.3903], ["O", 0.7536, 0.7131, 0.99], ["O", 0.2809, 0.1751, 0.429], ["Ba", 0.7853, 0.8244, 0.7139], ["O", 0.796, 0.784, 0.4967], ["Ba", 0.4264, 0.0725, 0.5331], ["Ba", 0.5328, 0.9361, 0.2641], ["Ba", 0.9934, 0.7013, 0.4879], ["Ba", 0.382, 0.4324, 0.1547], ["Ba", 0.6043, 0.8538, 0.9642], ["Ba", 0.7582, 0.0875, 0.0388], ["O", 0.7757, 0.4766, 0.8648], ["O", 0.683, 0.5289, 0.2622], ["O", 0.5262, 0.545, 0.0708], ["Ba", 0.8129, 0.291, 0.8697], ["O", 0.7601, 0.9586, 0.8906], ["Ba", 0.1324, 0.052, 0.4782], ["Ba", 0.7884, 0.4586, 0.6588], ["O", 0.79, 0.2915, 0.3547], ["O", 0.2088, 0.9786, 0.238], ["Mg", 0.3323, 0.2964, 0.4761], ["Mg", 0.4175, 0.7256, 0.2685], ["O", 0.4676, 0.1187, 0.7155], ["O", 0.9589, 0.7807, 0.1552], ["Ba", 0.527, 0.2914, 0.7101], ["Ba", 0.2434, 0.9137, 0.0458], ["O", 0.5942, 0.051, 0.4036], ["O", 0.409, 0.6297, 0.5584], ["O", 0.289, 0.7555, 0.1852], ["O", 0.5783, 0.0058, 0.0909], ["O", 0.1371, 0.8057, 0.3948], ["O", 0.2609, 0.4208, 0.4842], ["Ba", 0.243, 0.5996, 0.4038], ["O", 0.2285, 0.5007, 0.0564], ["Ba", 0.855, 0.2066, 0.5368], ["Ba", 0.592, 0.2318, 0.3481], ["O", 0.2697, 0.9664, 0.6257], ["Ba", 0.0921, 0.6427, 0.1613], ["Ba", 0.6316, 0.7008, 0.4557], ["Ba", 0.4314, 0.7328, 0.7371], ["O", 0.5717, 0.7397, 0.2297], ["Ba", 0.4989, 0.4872, 0.4628], ["O", 0.3871, 0.8328, 0.3656], ["O", 0.0493, 0.5503, 0.3665], ["Mg", 0.5602, 0.5938, 0.2071], ["Ba", 0.6313, 0.5955, 0.9026], ["O", 0.9159, 0.5265, 0.102], ["Ba", 0.3602, 0.6708, 0.0159], ["O", 0.9486, 0.7656, 0.793], ["Ba", 0.0511, 0.3867, 0.0622], ["O", 0.4226, 0.5792, 0.2917], ["O", 0.9413, 0.0261, 0.1038], ["O", 0.4781, 0.2954, 0.5162], ["O", 0.0462, 0.1606, 0.6025], ["Ba", 0.6669, 0.0772, 0.7627], ["Ba", 0.7441, 0.4252, 0.0981], ["Ba", 0.2412, 0.5296, 0.6683], ["Ba", 0.8255, 0.4708, 0.3754], ["O", 0.6877, 0.536, 0.5148], ["Ba", 0.0809, 0.3694, 0.409], ["Ba", 0.9887, 0.0347, 0.7364], ["O", 0.6133, 0.7455, 0.7803], ["O", 0.1105, 0.9561, 0.8907], ["Ba", 0.7781, 0.9696, 0.458], ["Ba", 0.9343, 0.5992, 0.9034], ["O", 0.9905, 0.1926, 0.8359], ["Ba", 0.4783, 0.1585, 0.0293]]}, "run_times": ["r²SCAN and HSE06 on the channel's crystal in our DFT code (4 atoms): 11 s on 16 vCPUs (Intel Xeon).", "melt and quench of the insulator on the channel with PET-MAD, 10 runs (275 atoms): 968 to 1,641 s each on 16 vCPUs (AMD EPYC).", "r²SCAN relaxation of the stack in our DFT code, 10 runs (365 atoms): 749 to 1,557 s each on 16 vCPUs (AMD EPYC, Intel Xeon).", "melt, quench and vibrations of the glass with PET-MAD, on its energy's gradient, 6 runs (92 atoms): 2,303 to 2,375 s each on 4 vCPUs (AMD EPYC).", "r²SCAN relaxation of the glass in our DFT code, 6 runs (92 atoms): 231 to 545 s each on 16 vCPUs (AMD EPYC, Intel Xeon).", "levels of the glass in our DFT code, once with HSE06 and twice with dielectric-dependent PBE0, 6 runs (92 atoms): 304 to 509 s each on 16 vCPUs (AMD EPYC, Intel Xeon)."]}